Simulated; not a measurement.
{"formula": "CuCNH2S2", "space_group": "P2_12_12_1", "property": "effective masses", "method": {"name": "r²SCAN without spin–orbit coupling or phonons, as the bare bands' conductivity masses, averaged over each edge's carriers at 300 K", "program": "The DFT code and BoltzTraP2 26.3.1", "known_error": "In our tests against HSE06 with spin–orbit coupling, r²SCAN's mean masses were 8% off for the electrons of 12 semiconductors and 13% off for the holes of nine, which were mostly too light."}, "notes": ["A carrier's mass is the harmonic mean over directions.", "The distance to the next band is the least at one k-point, among the states within 0.1 eV of the edge.", "Coordinates of k are in the reciprocal axes of the conventional cell.", "The remaining notes are on the crystal's structure and ground state.", "r²SCAN puts Cu's and Ag's filled d levels too high, so such a compound's gap is typically 0.6 to 1.1 eV too narrow, and can close."], "structure": {"cell": {"a": 5.922, "b": 6.651, "c": 9.5}, "sites": [["Cu", "4a", 0.0876, 0.2397, 0.1295], ["C", "4a", 0.0841, 0.0665, 0.7953], ["N", "4a", 0.0013, 0.0905, 0.6674], ["H", "4a", 0.0951, 0.0618, 0.5801], ["H", "4a", 0.1578, 0.6436, 0.846], ["S", "4a", 0.0889, 0.6066, 0.5619], ["S", "4a", 0.14, 0.0183, 0.3152]], "relaxed_in": "r²SCAN", "starting_structure": "a calculated one from the Materials Project"}, "values": {"electron_mass_mₑ": 1.8, "electron_masses_by_direction_mₑ": {"along a": 0.97, "along c": 2.5, "along b": 4.9}, "electron_density_of_states_mass_mₑ": 3.4, "effective_density_of_conduction_states_at_300_K_per_cm3": 1.6e+20, "conduction_bottom_at": "near k = (0.31, 0, 0.01)", "distance_to_the_next_conduction_band_eV": 0.17, "hole_mass_mₑ": 2.7, "hole_masses_by_direction_mₑ": {"along c": 2.2, "along a": 2.5, "along b": 3.6}, "hole_density_of_states_mass_mₑ": 4.0, "effective_density_of_valence_states_at_300_K_per_cm3": 2e+20, "valence_top_at": "Γ", "distance_to_the_next_valence_band_eV": 0.0}, "ground_state": {"method": "r²SCAN", "program": "dft", "energy_above_hull_meV_per_atom": 93, "magnetic_order": "none"}, "run_times": {"this_property": ["r²SCAN single point with band energies, 6 runs (28 atoms, 24 k-points): from 13 s (bands at 36 k-points) to 59 s (bands at 320 k-points) on 16 vCPUs (AMD EPYC), summing to 3.6 min.", "r²SCAN single point with band energies (28 atoms, 24 k-points, bands at 1 k-point): 17 s on 4 vCPUs (AMD EPYC).", "BoltzTraP2, band interpolation and Boltzmann transport (28 atoms, 8 bands, 558 irreducible k-points): 22 s on 4 vCPUs (Intel Xeon).", "Together these used 61 vCPU-minutes."]}}